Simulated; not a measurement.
{"formula": "VB", "space_group": "I4_1/amd", "property": "relaxed structure and formation energy", "method": {"name": "r²SCAN", "program": "dft", "known_error": "On alloys and other crystals with few anions or none in our tests, it missed measured formation enthalpies by 0.05 eV per atom and volumes by 1.5% on average. Its competing phases and elements may have used one too. Put on one zero, their energies agreed within 0.13 meV per atom in nine of ten, but about one magnetic run in fifty ended in another state."}, "notes": ["A learned potential took the relaxation's first steps, and DFT finished it. No distortion of lower symmetry was looked for, except any that an order of spins or orbitals brings, so the crystal may be unstable against one.", "The hull is built from a list of measured and predicted phases of these elements, in the same method. Most of those were relaxed by a learned potential and then loosely by DFT, which in a few left the potential's cell as it was.", "In our tests the cohesive energies of 22 transition metals missed by 0.4 eV per atom on average, and a compound carries its elements' errors in proportion.", "The states at the Fermi level are averaged over about 0.1 eV.", "The formation energy is relative to bcc V and α-rhombohedral B."], "values": {"formation_energy_eV_per_atom": -0.906, "energy_above_hull_meV_per_atom": 11, "cohesive_energy_eV_per_atom": 6.34, "band_gap_eV": 0.0, "states_at_fermi_level_per_eV_per_atom": 0.32, "unenhanced_sommerfeld_coefficient_mJ_per_K2_per_mol_of_atoms": 0.76, "density_g_per_cm3": 5.72, "volume_Å3_per_atom": 8.96, "magnetic_order": "none", "dimensions_of_bonding": 3, "is_polar": false, "nearest_neighbours_Å": {"B–B": 1.8, "V–B": 2.22}, "neighbours": {"V": "7 B (4 at 2.22, 2 at 2.26 and 1 at 2.32 Å) and 10 V (4 at 2.67, 2 at 2.82 and 4 at 2.99 Å)", "B": "2 B at 1.80 Å (112° apart) and 7 V (4 at 2.22, 2 at 2.26 and 1 at 2.32 Å)"}, "lowest_mixture_of_other_formulas": [{"formula": "V5B6", "space_group": "Cmmm", "share_of_atoms": 0.688, "formation_energy_eV_per_atom": -0.891, "structure_is_from": "the Materials Project"}, {"formula": "V3B2", "space_group": "P4/mbm", "share_of_atoms": 0.312, "formation_energy_eV_per_atom": -0.796, "structure_is_from": "the Materials Project"}], "energy_above_that_mixture_meV_per_atom": -45}, "measured": ["Measured on VB (Cmcm): band gap 0 eV (metallic, no gap).", "Measured on VB (CrB type, Cmcm): density 5.44 g/cm³ (pycnometry).", "Measured on VB (Cmcm): density 5.6 g/cm³ (specific gravity).", "Measured on VB (Cmcm): formation enthalpy -138.49 kJ/mol (298 K).", "Measured on VB (Cmcm): volume 9.43 Å³/atom (diffraction)."], "structure": {"origin_choice": 2, "cell": {"a": 2.988, "c": 16.054}, "sites": [["V", "8e", 0, 0.25, 0.0743], ["B", "8e", 0, 0.25, 0.2189]], "relaxed_in": "r²SCAN", "before_relaxation": {"source": "a guess, made by putting other elements into another crystal's structure, and relaxing or resizing it with learned potentials", "space_group": "I4_1/amd", "origin_choice": 2, "cell": {"a": 2.995, "c": 16.05}, "sites": [["V", "8e", 0, 0.25, 0.074], ["B", "8e", 0, 0.25, 0.2186]]}}, "notes_on_the_results": {"notes": ["The crystal lies 11 meV per atom above another structure of this formula, a measured one (COD 2107291) in space group Cmcm. That structure has a formation energy of −0.917 eV per atom and 9.0 Å³ per atom, and is listed with 4 atoms in its primitive cell. On its own mesh of k-points, that structure's gap is zero in r²SCAN.", "The relaxed crystal is itself among the listed phases, one built by analogy with a form of CrB.", "No lower state came from starting with parallel or opposed spins."]}, "run_times": {"relaxation_and_ground_state": ["The learned potential PET-OMat, first guess at the structure, which DFT may not use (8 atoms): 9 s on 4 vCPUs (AMD EPYC).", "r²SCAN single point, 8 runs (8 atoms): from 5 s (576 k-points, light settings) to 10 s (576 k-points, spin-polarised, light settings) on 4 vCPUs (AMD EPYC), summing to 65 s.", "r²SCAN single point, 2 runs (16 atoms, 288 k-points, spin-polarised, light settings): 7 to 8 s each on 16 vCPUs (AMD EPYC).", "r²SCAN relaxation (8 atoms, 675 k-points, 7 steps): 12 s on 4 vCPUs (AMD EPYC).", "r²SCAN relaxation (8 atoms, 1,152 k-points, 4 steps): 6 s on 16 vCPUs (AMD EPYC).", "r²SCAN single point with band energies (8 atoms, 675 k-points, bands at 292 k-points): 12 s on 4 vCPUs (AMD EPYC).", "Together these used 12 vCPU-minutes."]}}